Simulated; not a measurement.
{"formula": "EuCo2As2", "space_group": "I4/mmm", "property": "optical response and colour of a metal", "method": {"name": "r²SCAN", "program": "dft", "known_error": "In our tests on 21 metals, its reflectance near 633 nm missed the measured one by 4 percentage points in the median, but by 19 to 28 in copper, TiN and AuAl₂, and in an earlier test by 38 in VN."}, "notes": ["The spectrum is that of independent particles, without local fields or spin–orbit coupling. The free electrons' damping isn't calculated, but taken as 0.1 eV. The transitions between bands are smeared by 0.1 eV, and their lifetimes, which would smooth peaks and dips, are left out.", "A reflectance is a flat surface's at normal incidence, and the colour is that of its mirror reflection in daylight. They and ε are means over polarisations. The film is free-standing and has that mean ε, and the sunlight is AM1.5G. The sphere is far smaller than the wavelength, and a value for a range is a mean over photon energy.", "These are the figures of the magnetic order that is given, and can change much with that order. The plasma energy and colour can be far off if the moments are false. r²SCAN misplaces the f levels of Eu, so the transitions from or to them are unreliable.", "The lowest plasmon is taken as the first energy at which ε₁ rises through zero with an ε₂ under 2, or under 5 if that zero is sharp. The strongest peak of energy loss can lie far higher. Over 8 eV ε₁ often grazes zero, so the plasmon can be many eV wide, and another zero could have counted. Its energy hasn't been tested against measurement.", "The remaining notes are on the crystal's structure and ground state.", "r²SCAN puts Eu's filled 4f levels too high, which narrows the gap of a compound of divalent Eu or closes it, and its volume can be 5% too small.", "r²SCAN can give a metal moments that are too large, or that the real one lacks, and can choose the wrong order."], "values": {"unscreened_plasma_energy_of_free_electrons_eV": 3.5, "least_unscreened_plasma_energy_over_polarisations_eV": 3.29, "polarisation_of_plasmon_and_onset": "along c", "lowest_plasmon_eV": 17.12, "interband_onset_eV": null, "reflectance_percent": {"450 nm": 37, "550 nm": 48, "633 nm": 52, "650 nm": 52}, "permittivity_at_633_nm": {"ε1": -1.0, "ε2": 15}, "interband_ε2": {"0.5 eV": 37, "0.75 eV": 43, "1 eV": 30, "1.25 eV": 20, "1.5 eV": 18, "2 eV": 14, "3 eV": 7.6, "5 eV": 9.2}, "plasmonic_quality_−ε1/ε2_at_633_nm": 0.07, "colour_CIELAB": {"L*": 74, "a*": 2, "b*": 12, "C*": 12}, "sunlight_absorbed_by_an_opaque_piece_percent": 48, "daylight_through_a_10_nm_film_percent": 36, "width_of_hyperbolic_range_eV": 0.0, "absorption_of_a_small_sphere_in_water_um2_per_um3": {"400 to 700 nm": 22, "700 to 1350 nm": 6.8}, "mean_interband_ε2_from_800_to_2500_nm": 30}, "structure": {"cell": {"a": 4.023, "c": 10.389}, "sites": [["Eu", "2a", 0, 0, 0], ["Co", "4d", 0, 0.5, 0.25], ["As", "4e", 0, 0, 0.3603]], "relaxed_in": "r²SCAN", "starting_structure": "a calculated one from the Materials Project"}, "ground_state": {"method": "r²SCAN", "program": "dft", "energy_above_hull_meV_per_atom": 0, "magnetic_order": "ferromagnetic"}, "notes_on_the_results": {"notes": ["The free electrons' plasma energy is 3.50 eV (3.3 across c and 3.9 along c). The plasmon is given for light polarised along c, where the crystal conducts best. That polarisation's ε₁ first rises through zero at 2.46 eV, but with an ε₂ of 5.0 that is too damped to count as a plasmon. With such a loss a zero counts only if its width is under a fifth of its energy, and this one's width is 0.86 eV. The lowest zero that is sharp, or has little loss, is the plasmon at 17.12 eV.", "Up to 8 eV, the mean ε₂ of the transitions between bands has local peaks of 44 at 0.7 eV and 11 at 4.6 eV. For light polarised along c, the ε₂ of the transitions between bands is already over 1 at 0.3 eV, the lowest energy that is looked at, so no onset is given. A clear window, in which it stays under 1 just above the plasmon, is looked for only where the plasmon lies under 5 eV.", "At 633 nm, by axis, ε is 0.54 + 18i across c and −4.2 + 9.7i along c.", "Between 0.5 and 5 eV, a small sphere of it in water absorbs with its most prominent peak at 2.42 eV, where its cross-section for each volume is 27 μm² per μm³ and ε is −0.40 + 5.2i for the polarisation that absorbs most. By 5 eV that cross-section has risen further, to 48. The sphere's plasmon needs ε₁ near −3.5 and a small ε₂.", "From 5.39 eV to 7.97 eV, ε₁ is negative for one polarisation and positive for another, and that is the widest of several such stretches. But to count as hyperbolic it has to be larger in size than ε₂ in both, and no such range is 0.05 eV wide. Within that stretch it comes nearest at 7.04 eV, where ε is 2.0 + 7.8i across c and −1.8 + 6.8i along c."]}, "run_times": {"this_property": ["r²SCAN single point with independent-particle optics (5 atoms, 1,125 k-points, 48 empty bands, spin-polarised): 15 min on 4 vCPUs (AMD EPYC)."]}}